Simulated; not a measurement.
{"formula": "Y2MnSnO6", "space_group": "R3", "property": "phonon spectrum", "method": {"name": "harmonic phonons by finite displacements in r²SCAN+U", "program": "The DFT code for the forces and phonopy 4.13 for the interpolation, with our own scripts for the force constants and sums", "known_error": "In our tests of r²SCAN on magnetic insulators, mostly with a U, the highest optical frequency at Γ, without any longitudinal shift, was typically 1% from the measured one and at worst 35% (17 crystals), and the entropy, which lacks the spins' part, up to 22% too low (4)."}, "notes": ["The force constants are from frozen waves at 8 distinct wavevectors, on a superlattice that is at least 11 Å across.", "Its magnetic state has less symmetry than its space group, as has any distortion that comes with it, which can split modes, and where it makes two kinds of one named point, the softer is listed.", "The LO–TO splitting is from Born charges and ε∞ found by perturbation theory with PBEsol+U, on the crystal as relaxed in PBEsol+U, so the longitudinal modes and the highest frequency are less sure than the rest.", "The optical frequencies at Γ are without the shift of the longitudinal modes.", "The sums over the modes are given whether or not the crystal survives to each temperature, and leave out anharmonicity, thermal expansion and the spins' part.", "An instability between the calculated wavevectors could be missed, as could a weak one to a uniform strain.", "The Debye temperature is that of a Debye spectrum with the same mean frequency, and can lie far from the usual one, which rests on the sound waves.", "The dispersion's lines are in the reciprocal axes of the conventional cell, and run from Γ up to the wave that doubles the primitive cell. A point with * is interpolated, which is least sure for the lowest branches, and can make a real mode imaginary. At ζ = 0 the longitudinal modes have their shift for that direction. The moments make some equivalent directions unlike. Each line is only one of those, and its indices don't say which.", "Wavevectors q are in the reciprocal axes of the conventional cell.", "The values leave out spin–orbit coupling.", "The remaining notes are on the crystal's structure and ground state.", "In our tests on oxides of divalent Mn or Ni, the gap in r²SCAN with a U was mostly too narrow, by up to 1.8 eV.", "r²SCAN+U can choose the wrong magnetic order, or give one to a crystal that really has none."], "structure": {"cell": {"a": 5.591, "c": 14.543}, "sites": [["Y", "3a", 0, 0, 0], ["Y", "3a", 0, 0, 0.4978], ["Mn", "3a", 0, 0, 0.2219], ["Sn", "3a", 0, 0, 0.7124], ["O", "9b", 0.05, 0.3446, 0.7791], ["O", "9b", 0.0592, 0.689, 0.283]], "relaxed_in": "r²SCAN+U (U = 1.7 eV on Mn)", "starting_structure": "a calculated one from the Alexandria database"}, "values": {"has_imaginary_modes": false, "highest_frequency_cm-1": 629, "optical_frequencies_at_gamma_cm-1": [145, 184, 184, 184, 196, 196, 227, 232, 232, 262, 262, 305, 308, 308, 353, 375, 375, 394, 416, 416, 464, 464, 496, 550, 550, 557, 611], "highest_longitudinal_frequency_at_gamma_cm-1": 626, "frequencies_at_zone_boundary_cm-1": {"q = (1/2, 0, 1/2)": [86, 91, 101, 111, 137, 140, 194, 196, 197, 222, 238, 241, 249, 275, 288, 301, 342, 366, 375, 397, 412, 426, 446, 453, 486, 523, 565, 578, 609, 621], "q = (0, 1/2, 1)": [87, 102, 111, 122, 131, 153, 165, 169, 181, 201, 234, 250, 260, 292, 308, 324, 331, 348, 378, 400, 414, 431, 443, 480, 510, 520, 546, 573, 592, 621], "q = (0, 0, 3/2)": [95, 95, 114, 121, 121, 122, 179, 220, 220, 222, 232, 232, 276, 276, 313, 313, 323, 367, 382, 382, 418, 418, 484, 484, 490, 532, 532, 550, 596, 629]}, "dispersion_cm-1": {"(ζ, 0, 0)": {"ζ = 0": [0, 0, 0, 145, 184, 184, 186, 196, 197, 227, 232, 238, 262, 267, 305, 308, 334, 353, 375, 393, 394, 416, 461, 464, 496, 533, 550, 557, 611, 626], "ζ = 3/4*": [77, 87, 113, 128, 132, 149, 174, 185, 201, 220, 238, 244, 268, 283, 299, 313, 332, 349, 383, 400, 420, 425, 461, 464, 495, 523, 551, 563, 600, 622], "ζ = 3/2": [87, 102, 111, 122, 131, 153, 165, 169, 181, 201, 234, 250, 260, 292, 308, 324, 331, 348, 378, 400, 414, 431, 443, 480, 510, 520, 546, 573, 592, 621]}, "(ζ, ζ, 0)": {"ζ = 0": [0, 0, 0, 145, 184, 184, 186, 196, 197, 227, 232, 238, 262, 267, 305, 308, 334, 353, 375, 393, 394, 416, 461, 464, 496, 533, 550, 557, 611, 626], "ζ = 1/3*": [92, 100, 108, 115, 124, 136, 161, 181, 201, 222, 232, 247, 263, 278, 298, 318, 338, 356, 377, 404, 417, 426, 436, 450, 499, 524, 563, 583, 595, 621], "ζ = 1/2": [87, 102, 111, 122, 131, 153, 165, 169, 181, 201, 234, 250, 260, 292, 308, 324, 331, 348, 378, 400, 414, 431, 443, 480, 510, 520, 546, 573, 592, 621]}, "(0, 0, ζ)": {"ζ = 0": [0, 0, 0, 149, 184, 184, 184, 196, 196, 232, 232, 258, 262, 262, 308, 308, 348, 357, 375, 375, 416, 416, 461, 464, 464, 550, 550, 555, 590, 622], "ζ = 3/4*": [58, 58, 89, 136, 150, 154, 175, 212, 213, 230, 235, 239, 263, 279, 307, 314, 334, 365, 375, 376, 421, 421, 470, 472, 476, 541, 544, 552, 593, 626], "ζ = 3/2": [95, 95, 114, 121, 121, 122, 179, 220, 220, 222, 232, 232, 276, 276, 313, 313, 323, 367, 382, 382, 418, 418, 484, 484, 490, 532, 532, 550, 596, 629]}}, "density_of_states": {"bin_width_cm-1": 40, "percent_of_modes": [0, 2, 9, 9, 9, 7, 9, 8, 7, 6, 8, 6, 3, 6, 6, 5]}, "mean_frequency_cm-1": 322, "mean_frequency_by_element_cm-1": {"Y": 186, "Mn": 188, "Sn": 210, "O": 409}, "debye_temperature_of_the_mean_frequency_K": 619, "widest_gap_cm-1": 10, "branch_groups": [{"branches": 18, "range_cm-1": [0, 367], "kinetic_energy_percent": {"O": 37, "Y": 32, "Mn": 16, "Sn": 15}}, {"branches": 7, "range_cm-1": [374, 510], "kinetic_energy_percent": {"O": 94}}, {"branches": 4, "range_cm-1": [520, 611], "kinetic_energy_percent": {"O": 96}}, {"branches": 1, "range_cm-1": [620, 629], "kinetic_energy_percent": {"O": 93}}], "zero_point_energy_meV_per_atom": 60.0, "vibrational_free_energy_meV_per_atom": {"50 K": 60, "100 K": 58, "200 K": 49, "298 K": 32, "600 K": -59, "1000 K": -235}, "vibrational_entropy_J_per_K_mol_atoms": {"50 K": 1.2, "100 K": 4.8, "200 K": 13.3, "298 K": 20.5, "600 K": 35.9, "1000 K": 48.2}, "isochoric_heat_capacity_J_per_K_mol_atoms": {"50 K": 2.8, "100 K": 8.3, "200 K": 16.2, "298 K": 20.0, "600 K": 23.5, "1000 K": 24.4}, "isochoric_specific_heat_at_298_K_J_per_g_K": 0.446, "mean_on_site_force_constant_N_per_m": {"Y": 230, "Mn": 131, "Sn": 416, "O": 174}, "rms_displacement_along_one_axis_at_298_K_Å": {"Y": 0.071, "Mn": 0.079, "Sn": 0.062, "O": 0.081}, "rms_displacement_along_one_axis_at_0_K_Å": {"Y": 0.036, "Mn": 0.044, "Sn": 0.031, "O": 0.056}, "rms_displacement_by_axis_at_298_K_Å": {"Y": {"c": 0.076, "perpendicular to c": 0.068}, "Mn": {"c": 0.086, "perpendicular to c": 0.076}, "Sn": {"c": 0.066, "perpendicular to c": 0.06}, "O": {"c": 0.087, "perpendicular to c": 0.078}}}, "ground_state": {"method": "r²SCAN+U", "program": "dft", "energy_above_hull_meV_per_atom": 59, "magnetic_order": "antiferromagnetic"}, "notes_on_the_results": {"notes": ["The zone's boundary is listed only where a wave doubles the cell. The softest mode there has 41% of its kinetic energy on Y, 30% on Sn and 23% on O, and moves the atoms mostly perpendicular to c. O moves furthest.", "The forces are those of its calculated antiferromagnetic order at 0 K."]}, "run_times": {"this_property": ["r²SCAN+U single point, 280 runs (spin-polarised): from 38 s (20 atoms, 108 k-points) to 6.8 min (40 atoms, 54 k-points) on 16 vCPUs, summing to 8.0 h.", "PBEsol+U single point (20 atoms, 36 k-points, spin-polarised): 44 s on 4 vCPUs (Intel Xeon).", "PBEsol+U single point (20 atoms, 150 k-points, spin-polarised): 79 s on 16 vCPUs (AMD EPYC).", "PBEsol+U relaxation (20 atoms, 36 k-points, spin-polarised, 7 steps): 2.0 min on 16 vCPUs (AMD EPYC).", "PBEsol+U single point with band energies, 2 runs (20 atoms, 150 k-points, spin-polarised): 72 s (bands at 7 k-points) and 2.5 min (bands at 146 k-points) on 16 vCPUs (AMD EPYC).", "PBEsol+U DFPT permittivity and Born charges with their ground state (20 atoms, 60 k-points, 144-point k-mesh for the field's response in a reduced basis, spin-polarised): 7.6 min on 16 vCPUs (AMD EPYC).", "phonopy, phonon spectrum and thermal properties from given force constants (10 atoms): 4 s on 4 vCPUs (Intel Xeon).", "phonopy, phonon density of states from given force constants (10 atoms): 2 s on 4 vCPUs (Intel Xeon).", "phonopy, phonon dispersion from given force constants (10 atoms): 1 s on 4 vCPUs (Intel Xeon).", "Together these used 132 vCPU-hours."]}}